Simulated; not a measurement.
{"formula": "HfTi4In", "space_group": "Cmmm", "property": "relaxed structure and formation energy", "method": {"name": "r²SCAN", "program": "dft", "known_error": "On alloys and other crystals with few anions or none in our tests, it missed measured formation enthalpies by 0.05 eV per atom and volumes by 1.5% on average. Its competing phases and elements may have used any of our builds. Put on one zero, their energies agreed within 0.13 meV per atom in nine of ten, but about one magnetic run in fifty ended in another state."}, "notes": ["DFT took every step of the relaxation. No distortion of lower symmetry was looked for, except any that an order of spins or orbitals brings, so the crystal may be unstable against one.", "The values with spin–orbit coupling rest on a further run, with no atom moved and the spins started along c. All the others leave it out.", "The hull is built from a list of measured and predicted phases of these elements, in the same method. Most of those were relaxed by a learned potential and then loosely by DFT, which in a few left the potential's cell as it was.", "In our tests the cohesive energies of 22 transition metals missed by 0.4 eV per atom on average, and a compound carries its elements' errors in proportion.", "The states at the Fermi level are averaged over about 0.1 eV.", "A label such as Ti1 counts that element's sites, in the structure's order.", "The formation energy is relative to hcp Hf, ω-Ti (lower in r²SCAN than its usual form) and tetragonal In.", "Our list of phases has no other structure of this formula, so none was compared.", "r²SCAN can give a metal moments that are too large, or that the real one lacks, and can choose the wrong order."], "caution": "Some of these results are doubtful; see the notes after them.", "structure": {"cell": {"a": 4.371, "b": 12.205, "c": 4.227}, "sites": [["Hf", "2a", 0, 0, 0], ["Ti", "4i", 0, 0.3232, 0], ["Ti", "4j", 0, 0.171, 0.5], ["In", "2c", 0.5, 0, 0.5]], "relaxed_in": "r²SCAN", "before_relaxation": {"source": "a calculated one from the Alexandria database", "space_group": "C2/m", "cell": {"a": 4.931, "b": 9.41, "c": 4.911, "beta": 100.39}, "sites": [["Hf", "2a", 0, 0, 0], ["Ti", "4g", 0, 0.3216, 0], ["Ti", "4h", 0, 0.1738, 0.5], ["In", "2d", 0, 0.5, 0.5]]}}, "values": {"formation_energy_eV_per_atom": -0.091, "energy_above_hull_meV_per_atom": 45, "cohesive_energy_eV_per_atom": 4.67, "band_gap_eV": 0.0, "states_at_fermi_level_per_eV_per_atom": 0.91, "unenhanced_sommerfeld_coefficient_mJ_per_K2_per_mol_of_atoms": 2.15, "density_g_per_cm3": 7.14, "volume_Å3_per_atom": 18.79, "magnetic_order": "antiferromagnetic", "kind_of_order_is_decided_in_this_method": true, "net_moment_μB_per_formula_unit": 0.0, "formation_energy_with_spin_orbit_eV_per_atom": -0.093, "band_gap_with_spin_orbit_eV": 0.0, "states_at_fermi_level_with_spin_orbit_per_eV_per_atom": 0.92, "dimensions_of_bonding": 3, "is_polar": false, "nearest_neighbours_Å": {"Ti–Ti": 2.81, "Hf–Ti": 2.97, "Ti–In": 3.02}, "neighbours": {"Hf": "8 Ti (4 at 2.97 and 4 at 3.07 Å) and 4 In at 3.04 Å [cuboctahedron]", "Ti1": "8 Ti (2 at 2.81, 2 at 2.82 and 4 at 3.04 Å), 2 In at 3.02 Å and 2 Hf at 3.07 Å [cuboctahedron]", "Ti2": "8 Ti (2 at 2.81, 2 at 2.91 and 4 at 3.04 Å), 2 Hf at 2.97 Å and 2 In at 3.02 Å [cuboctahedron]", "In": "8 Ti at 3.02 Å and 4 Hf at 3.04 Å [cuboctahedron]"}, "lowest_mixture_of_other_formulas": [{"formula": "Ti3In", "space_group": "I4/mmm", "share_of_atoms": 0.593, "formation_energy_eV_per_atom": -0.197, "structure_is_from": "the Materials Project"}, {"formula": "HfTi2", "space_group": "P6/mmm", "share_of_atoms": 0.333, "formation_energy_eV_per_atom": -0.017, "structure_is_from": "OQMD"}, {"formula": "Hf3In", "space_group": "I4/mmm", "share_of_atoms": 0.074, "formation_energy_eV_per_atom": -0.185, "structure_is_by_analogy": true}], "energy_above_that_mixture_meV_per_atom": 45}, "notes_on_the_results": {"notes": ["The crystal's relaxation began in space group C2/m with 6 atoms in the primitive cell, and ended within 0.03 Å of the higher symmetry of space group Cmmm.", "Started from a learned potential's guess instead, DFT relaxes the crystal into another form, which isn't clearly lower."]}, "run_times": {"relaxation_and_ground_state": ["The learned potential PET-MAD, first guess at the structure, which DFT may not use (6 atoms): 13 s on 4 vCPUs (AMD EPYC).", "r²SCAN single point, 4 runs (6 atoms, spin-polarised): from 61 s (90 k-points) to 2.0 min (288 k-points, light settings) on 4 vCPUs, summing to 5.7 min.", "r²SCAN relaxation, 17 runs: from 6 s (6 atoms, 128 k-points, spin-polarised, 4 steps) to 2.8 min (12 atoms, 175 k-points, spin-polarised, 7 steps) on 16 vCPUs, summing to 11 min.", "r²SCAN single point, 32 runs: from 9 s (6 atoms, 288 k-points, light settings) to 1.8 min (6 atoms, 768 k-points, spin-polarised) on 4 vCPUs, summing to 14 min.", "r²SCAN single point, 13 runs (spin-polarised): from 6 s (12 atoms, 144 k-points, light settings) to 25 s (6 atoms, 864 k-points) on 16 vCPUs (AMD EPYC), summing to 3.0 min.", "r²SCAN single point with band energies (6 atoms, 864 k-points, bands at 318 k-points, spin-polarised): 24 s on 16 vCPUs (AMD EPYC).", "r²SCAN single point with density of states (6 atoms, 192 k-points, 1,536-point k-mesh for the density of states, spin-polarised): 15 s on 16 vCPUs (AMD EPYC).", "r²SCAN+SOC single point with density of states (6 atoms, 192 k-points, 1,536-point k-mesh for the density of states): 49 s on 16 vCPUs (AMD EPYC).", "Together these used 5.5 vCPU-hours."]}}